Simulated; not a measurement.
{"property": "adsorption energy", "adsorbate": "Ta(NMe2)5", "adsorbate_name": "pentakis(dimethylamido)tantalum", "adsorbate_formula": "C10H30N5Ta", "surface": "amorphous SiO₂ with 4.1 OH per nm²", "series": ["Adsorption of compounds of Ta on amorphous SiO₂ with 4.1 OH per nm², changing the ligands", "Adsorption of Ta(NMe2)5 on hydroxylated amorphous oxides, changing the oxide", "Adsorption of Ta(NMe2)5 on hydroxylated SiO₂, changing its form and face", "Adsorption of Ta(NMe2)5 on the metals, nitrides and oxides that meet in selective deposition, changing the surface", "Adsorption of Ta(NMe2)5 on amorphous SiO₂, changing how the surface is ended"], "definition": "The energy of the slab with one adsorbate, less those of the relaxed clean slab and the free adsorbate, so that a negative one means binding. It has no zero-point, thermal or spin–orbit term.", "method": "Plane-wave PAW DFT, with a dipole correction and Gaussian smearing of 0.01 eV, extrapolated to none. r²SCAN+rVV10 relaxed the slabs at a cutoff of 570 eV with the Γ point. rev-vdW-DF2, RPBE-D3, HSE06-D3 and ωB97M-V are self-consistent single points on those structures, at 510 eV (570 for ωB97M-V). D3 is the dftd3 library's, with zero damping for RPBE and Becke–Johnson damping for HSE06. The free adsorbate is in a box, at Γ, relaxed from a conformer that the learned potential OrbMol chose. The DFT code's cutoffs are the middle of a smooth edge, and its single points have its search for lower electronic states. The slab's runs have no spin, and that with the adsorbate was tested for a magnetic state.", "slab": "The slab was cut from a glass that the learned potential PET-MAD-S 1.6 quenched from the melt, and that r²SCAN+rVV10 relaxed to zero stress. Its lower part is held, and the cut bonds there are capped with H or OH. That potential chose which silanols to condense, and annealed the top, and r²SCAN+rVV10 then chose among several forms. Its cell has 60 O, 29 Si and 12 H, and one adsorbate on one side, which is 0.69 per nm².", "search": "The learned potential PET-MAD with D3 and another learned potential proposed poses from 240 starts and 48 further moves. DFT took a few steps in 13 trials, and went on to relax 6. The search was for the whole molecule, and didn't look for its reactions, whose products may lie much lower. Starts were put in contact, so a barrier may lie between the gas and a structure here.", "known_errors": "Against 14 measured energies of small molecules on hydroxylated silica, r²SCAN+rVV10 failed our check. It missed them by 0.51 eV on average (95% of their mean), mostly binding too strongly, and changes between like cases by 0.30 eV (326%). The other methods' errors in the energies were 83% in rev-vdW-DF2, 78% in RPBE-D3, 101% in HSE06-D3 and 93% in ωB97M-V. All but one of those cases set a powder against the best site of a small patch of glass, which has deep hollows and strained Si. They leave out additions across a Si–O bond, by a rule made after the first results. On quartz, the one crystal, r²SCAN+rVV10's error was 5%. None of those adsorbates had Ta. In 76 adsorptions of molecules on silicon and, less often, its oxide and nitride, mostly weak ones, the mean differences from our values corrected to CCSD(T) were 8% (0.05 eV) for r²SCAN+rVV10, 10% for rev-vdW-DF2, 12% for ωB97M-V, 15% for RPBE-D3 and 17% for HSE06-D3. In 70 random cases, two searches that were at least as thorough as this one differed by over 0.05 eV in five (by up to 1.2 eV, or about 50%), and in a sixth only one of them found a minimum with the molecule whole. So a lower structure is missed in a few per cent or more. In 25 cases, 1.3 to 2 times the area moved the energy by 0.02 eV on average (1%), and 0.19 at most. In 27 cases on nine crystalline faces, a slab half as thick again moved it by 0.01 eV on average (1%) and 0.08 at most, but on rutile TiO₂(110) the thickness moved it by up to 0.3 eV (12%). ", "notes": ["This is one patch of 1.5 nm² of one glass, whose sites differ from each other and from other patches'. It has strained small rings, and hollows about 5 Å deep.", "The energies here count from a higher, metastable form."], "adsorption_energy_eV": {"r²SCAN+rVV10": -1.18, "rev-vdW-DF2": -1.05, "RPBE-D3": -1.16, "HSE06-D3": -1.25, "ωB97M-V": -1.18}, "agreement": "The 5 functionals agree on the sign. They span 0.20 eV, or 17% of r²SCAN+rVV10's value.", "lower_product_from_another_start": {"about": "So in r²SCAN+rVV10 the whole adsorbate is at best metastable. The barrier to this wasn't calculated and may be high, and other products may lie lower.", "binding": "It has become C10H31N5Ta (with H from the slab, bonded to the surface's O). Within the slab 1 O–H bond opened.", "energy_from_the_same_zero_eV": {"r²SCAN+rVV10": -2.18, "rev-vdW-DF2": -1.89, "RPBE-D3": -1.98, "HSE06-D3": -2.14, "ωB97M-V": -2.34}}, "log10_of_the_desorption_rate_per_s": {"about": "Only an estimate, which takes the binding energy for the barrier. Its prefactor of 1e16 per second is assumed, and could be off by two or three powers of ten. Each 0.1 eV of error in the energy is about another, and r²SCAN+rVV10 mostly binds too strongly, so the true rate is probably higher, and may lie outside the range. A reaction may come first.", "150 °C": {"r²SCAN+rVV10": 2, "range_over_the_functionals": [1, 3]}, "300 °C": {"r²SCAN+rVV10": 6, "range_over_the_functionals": [5, 7]}}, "in_r²SCAN+rVV10": {"geometry": {"about": "A bond here is a distance within 0.4 Å of the sum of two covalent radii, or 0.3 Å with H.", "binding": "No atom of it is within bonding distance of the surface. It accepts 1 hydrogen bond.", "hydrogen_bonds_ang": [{"surface O–H···N": 1.68}], "height_of_its_lowest_C_over_the_outermost_O_ang": -1.21, "its_most_changed_bonds_free_and_adsorbed_ang": {"Ta–N": [[1.985, 2.061], [2.042, 2.016], [2.027, 2.014], [2.026, 2.024]], "C–N": [[1.453, 1.469], [1.453, 1.468], [1.448, 1.453], [1.448, 1.443]]}, "largest_move_in_the_slab_but_for_H_ang": {"O": 0.34}, "shortest_distance_to_its_periodic_images_ang": 5.04}, "parts_of_the_energy_eV": {"straining_the_slab": 0.23, "straining_the_adsorbate": 0.23, "between_its_periodic_images_without_the_slab": -0.02, "joining_the_two_in_those_shapes": -1.62}, "rVV10's_term_within_the_whole_eV": -0.74, "bader_charges_e": {"net_on_the_adsorbate's_atoms": 0.11, "at_its_closest_bonds_before_and_after": {"surface H (which had bonds to 1 O)": [0.63, 0.63], "adsorbate N (which had bonds to 2 C and 1 Ta)": [-1.25, -1.25]}}, "dipole_of_the_free_adsorbate_debye": 0.68, "shift_of_the_vacuum_level_on_adsorption_eV": -0.44, "structure": {"about": "In Å, from the slab's nearest atom, with z along the outward normal.", "cell_ang": [[12.048, 0.0, 0.0], [-0.184, 12.041, 0.0], [0.0, 0.0, 35.0]], "adsorbate": ["Ta 2.55 -1.31 1.24", "C 3.55 -0.25 3.90", "N 3.44 -1.43 3.05", "C 4.27 -2.49 3.59", "H 4.59 0.05 4.05", "H 3.02 0.60 3.46", "H 3.12 -0.45 4.89", "H 4.24 -3.37 2.94", "H 3.93 -2.79 4.59", "H 5.31 -2.17 3.69", "C 3.55 1.11 -0.21", "N 3.86 0.18 0.87", "C 5.24 0.34 1.28", "H 3.68 2.14 0.13", "H 2.52 0.99 -0.54", "H 4.20 0.96 -1.08", "H 5.52 -0.41 2.01", "H 5.42 1.34 1.70", "H 5.92 0.25 0.42", "C 2.71 -4.42 0.69", "N 2.19 -3.31 1.46", "C 1.58 -3.82 2.68", "H 3.21 -4.07 -0.22", "H 1.92 -5.13 0.41", "H 3.44 -5.00 1.27", "H 0.67 -4.38 2.44", "H 1.31 -3.00 3.35", "H 2.26 -4.49 3.22", "C 0.70 0.99 2.03", "N 0.74 -0.36 1.46", "C -0.40 -1.15 1.98", "H 1.53 1.59 1.65", "H 0.74 0.97 3.12", "H -0.24 1.49 1.74", "H -1.34 -0.63 1.75", "H -0.43 -2.13 1.52", "H -0.34 -1.27 3.07", "C 1.49 -2.31 -1.31", "N 2.67 -1.72 -0.73", "C 3.83 -1.79 -1.60", "H 0.66 -2.29 -0.60", "H 1.15 -1.75 -2.19", "H 1.65 -3.35 -1.63", "H 4.03 -2.83 -1.90", "H 3.68 -1.22 -2.52", "H 4.71 -1.42 -1.09"], "nearest_atoms_of_the_slab": ["H 0.00 0.00 0.00", "H 0.05 -4.30 -0.59", "O 1.86 -0.45 -4.01", "O -0.91 -4.23 -0.64", "H 7.74 -1.37 -0.50", "O 2.11 2.14 -2.89", "O -0.69 0.23 -0.72", "Si 1.44 -1.74 -4.93", "O 6.33 -4.33 -1.60", "O 2.10 -3.13 -4.38", "H -2.51 -0.17 -0.70", "O 0.33 2.69 -1.13", "O 7.39 -2.27 -0.39", "O 7.31 2.25 -1.15", "O -1.18 -3.25 -3.14", "O 8.61 -0.02 -0.98", "O 3.09 -5.46 -3.29", "O -0.18 -1.78 -4.99", "Si 1.31 3.40 -2.21", "Si 2.15 -4.76 -4.43", "O 2.42 4.46 -1.69", "O 4.89 -6.42 -1.62", "O -0.17 1.08 -3.21", "Si 1.32 1.09 -3.85", "O 7.22 -2.30 -3.05", "Si 7.48 -3.19 -1.69", "O 0.66 -5.30 -4.18", "Si -0.66 1.51 -1.69"]}}, "orbital_levels_from_the_vacuum_eV": {"about": "A thin slab's edges differ from a thick crystal's, and may be those of either face. An empty level within 1.2 eV of the vacuum is left out.", "r²SCAN+rVV10": {"clean_slab_over_the_whole_zone": {"highest_filled": -8.15, "lowest_empty": -1.94}, "free_adsorbate": {"highest_filled": -4.47}, "with_the_adsorbate_on_the_mesh": {"highest_filled": -4.71, "lowest_empty": -1.49, "shares_of_those_on_the_adsorbate": [0.99, 0.09]}}, "HSE06": {"clean_slab_over_the_whole_zone": {"highest_filled": -9.09, "lowest_empty": -1.75}, "free_adsorbate": {"highest_filled": -5.08}, "with_the_adsorbate_on_the_mesh": {"highest_filled": -5.31, "lowest_empty": -1.26, "shares_of_those_on_the_adsorbate": [0.99, 0.08]}}}, "runs_below": "They are those on the slab with its adsorbate, and any that ran out of memory. The references' had like inputs, and are left out with their warnings. The first steps were stopped after six on purpose, which the DFT code can call a failure.", "run_times": ["run in the DFT code that needed more memory, 3 runs: 96 to 239 s each on 8 vCPUs (AMD EPYC).", "relaxations with a learned potential, and not DFT (147 atoms): 56 s on one shared H100.", "search for poses with the learned potential PET-MAD-S 1.6.0 and D3 (147 atoms): 2,519 s on 16 vCPUs (AMD EPYC).", "r²SCAN+rVV10 first steps from several poses in the DFT code, 4 runs (147 atoms): 275 to 801 s each on 8 vCPUs (AMD EPYC, Intel Xeon).", "r²SCAN+rVV10 relaxation, 6 runs (147 atoms): 212 to 638 s each on 8 vCPUs (AMD EPYC, Intel Xeon).", "r²SCAN+rVV10 single point, 2 runs (147 atoms): 126 to 227 s each on 16 vCPUs (AMD EPYC).", "rev-vdW-DF2 and RPBE single points, 2 runs (147 atoms): 62 to 71 s each on 8 vCPUs (AMD EPYC).", "HSE06 single point, 2 runs (147 atoms): 14 to 22 s each on one H200.", "ωB97M-V single point, 2 runs (147 atoms): 24 to 27 s each on one H200."]}